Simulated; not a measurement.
{"formula": "BaAu2SnS4", "space_group": "C222_1", "property": "point defect", "of": {"defect": "Cr on Sn's site"}, "method": {"name": "r²SCAN+rVV10 supercell at one k-point, searched from several starting structures in PBEsol, corrected for its size, and set against HSE06's band edges", "program": "VASP 6.6.1, with our DFT code for the band edges and the permittivity, and pydefect 0.10.1 for the correction", "known_error": "Twenty-nine levels of Ti to Cu, nearly all in tetrahedral semiconductors, were 0.2 eV from measured ones on average, but both in gaps of over 3.5 eV were 0.8 too high; formation energies were 0.5 eV off for Schottky and Frenkel pairs, nearly all in halides, and a like calculation of neutral oxygen vacancies was 0.8 eV off."}, "notes": ["Charges from +2 to −2 were calculated, in a supercell of 48 atoms whose images lie 11.0 Å apart. There, at one mean-value k-point, away from Γ, VASP relaxed 29 defect structures with PBEsol, and then, with r²SCAN+rVV10, the best at each charge that the defect held. A relaxation stops, often at its first step in the second functional, once it is predicted to gain under 4 meV more in the first or 8 meV in the second, and that gain is counted. One that runs out of steps may have up to 50 meV left. The size correction (after Kumagai and Oba) uses a static permittivity of 9.9 to 13.0 by axis.", "Only the nearest neighbours are listed, so longer bonds may be left out."], "caution": "Some of these results are doubtful; see the notes after them.", "values": {"host_band_gap_eV": 1.48, "stable_charges": [0, -1], "further_charges_may_be_stable": true, "transition_levels": [{"charges": "0/-1", "above_valence_band_eV": 0.79, "below_conduction_band_eV": 0.69}], "formation_energy_with_fermi_level_at_valence_band_top_eV": {"0": 1.28, "-1": 2.06, "-2": 3.65}, "formation_energy_with_fermi_level_in_mid_gap_eV": 1.28, "growth_for_these_energies": {"favours_the_defect": "most", "chemical_potentials_from_elements_at_0_K_eV": {"Cr": -2.66, "Sn": -1.55}, "in_equilibrium_with": ["solid AuS from our own calculations", "solid BaAu₂S₂", "solid AuCrS₂", "solid Ba₂SnS₅ (structure by analogy)"]}, "unpaired_electrons": {"0": 2, "-1": 3}, "capture_of_a_carrier": {"charge_before": -1, "captures": "hole", "zero_phonon_line_eV": 0.79, "relaxation_energy_eV": 0.42, "mean_phonon_energy_meV": 20, "huang_rhys_factor": 21.2, "classical_barrier_to_nonradiative_capture_eV": 0.08, "emission_peak_if_radiative_eV": 0.37, "emission_width_at_300_K_eV": 0.35}}, "structure": {"cell": {"a": 6.709, "b": 10.991, "c": 10.955}, "sites": [["Ba", "4b", 0, 0.2201, 0.25], ["Au", "8c", 0.003, 0.0932, 0.5971], ["Sn", "4a", 0.499, 0, 0], ["S", "8c", 0.2152, 0.3222, 0.0055], ["S", "8c", 0.2137, 0.4885, 0.3202]], "relaxed_in": "r²SCAN+rVV10", "starting_structure": "a calculated one from the Open Quantum Materials Database"}, "ground_state": {"method": "r²SCAN+rVV10", "program": "our DFT code", "energy_above_hull_meV_per_atom": 0, "magnetic_order": "none"}, "notes_on_the_results": {"notes": ["Aligned by the mean electrostatic potential, HSE06's valence-band top lies 0.28 eV below r²SCAN+rVV10's, and its conduction-band bottom 0.22 eV above r²SCAN+rVV10's, whose gap is 0.98 eV with the supercell's settings. These values leave out spin–orbit coupling, which narrows the ground state's gap by 0.08 eV. Unless it is said below, a deep level stays put while those edges move, so its depth changes by that edge's shift.", "At a charge of 0, with two unpaired electrons and 86% of the atoms' spin on one Cr, it has 4 S at 2.23 Å, where Sn had 4 S at 2.44 Å. At a charge of −1, with three unpaired electrons and 89% of the atoms' spin on one Cr, it has 4 S at 2.30 Å, where Sn had 4 S at 2.44 Å.", "At a charge of −1 the defect can capture a hole from the valence-band top, which frees 0.79 eV. The atoms then move, by 7.1 amu^½ Å in mass-weighted distance, and give 0.42 eV to phonons, so the emission peaks at 0.37 eV. Of that relaxation, 0.10 eV is the correction for the cell's size, mostly for the ions' polarisation beyond it. The motion and its forces are only those within the cell. By the forces that set off that motion, the phonons' mean energy is 20 meV, and so the Huang–Rhys factor is 21. That makes the band 0.21 eV wide at half its height in the cold, and 0.35 eV at 300 K. The two states' parabolas cross 0.08 eV up, which is the classical barrier to capture without light. Any error in HSE06's gap passes into these energies. Stiff modes rule the phonons' mean energy, so the Huang–Rhys factor is a lower bound. This isn't the light of a transition within Cr's own d or f shells, which wasn't calculated. In our tests in GaN, this method's emission peaks were 0.15 to 0.9 eV too low.", "Where Cr has a partly filled d or f shell, its levels are less sure, since r²SCAN misplaces such a shell. At a charge of +2 a state with two unpaired electrons lay lowest in PBEsol, but had some of its charge in a band. So the one that was kept, with no unpaired electrons, may be an excited state, and that charge more stable than it seems.", "With the Fermi level at the valence-band top, the formation energy is 2.72 eV at a charge of +2. By these runs that charge is never stable, and in a larger cell the defect may not keep it.", "The remaining notes are on the crystal's structure and ground state.", "At its size, the gap in r²SCAN+rVV10 is typically 20 to 40% too narrow, by our tests, and can be under half the real one."]}, "run_times": {"this_property": ["Our DFT code, r²SCAN single point, 2 runs (16 atoms): 16 s (32 k-points) and 35 s (108 k-points) on 4 vCPUs (AMD EPYC).", "Our DFT code, r²SCAN single point with band energies (16 atoms, 32 k-points, bands at 54 k-points): 18 s on 16 vCPUs (AMD EPYC).", "Our DFT code, r²SCAN single point with band energies, 2 runs (16 atoms): 30 s (63 k-points, bands at 4 k-points) and 47 s (32 k-points, bands at 8 k-points) on 4 vCPUs.", "Our DFT code, HSE06 single point with band energies (16 atoms, 63 k-points, bands at 1 k-point): 1.9 min on 32 vCPUs (AMD EPYC).", "Our DFT code, r²SCAN DFPT Γ-point phonons, permittivity and Born charges with their ground state (16 atoms, 75 k-points, further k-points of its own for the field's response): 2.8 min on 16 vCPUs (AMD EPYC).", "pydefect, finite-size charge corrections, 28 runs: 2 to 4 s each on 4 vCPUs, summing to 69 s.", "Its runs, timed or not, include those on the perfect crystal, and any on an element, but not those behind its hull of competing phases."]}}